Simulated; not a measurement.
{"formula": "InZrS2", "space_group": "P3m1", "property": "Bader charges", "method": {"name": "r²SCAN+rVV10, with Bader's analysis of the density", "program": "our DFT code", "known_error": "In our tests on over 100 crystals, our DFT code's and VASP's mean charges of an element differed by 0.01 e in the median, and by about 0.3 e at most, in perchlorates, where our DFT code's match a calculation with all the electrons."}, "notes": ["A Bader charge is not an oxidation state: in a salt it's usually smaller, and in an alloy it also counts how the atoms share the space.", "Our own script averages the atoms' charges, and gives any maximum of the density on a bond between two like atoms of a non-metal or metalloid to those atoms.", "Electrons between the atoms, as in an electride, count as an atom's unless the density has a maximum there."], "caution": "The crystal's structure or ground state is in some doubt; see the notes after the results.", "structure": {"cell": {"a": 3.566, "c": 8.644}, "sites": [["In", "1a", 0, 0, 0], ["Zr", "1b", "1/3", "2/3", 0.4955], ["S", "1a", 0, 0, 0.6723], ["S", "1c", "2/3", "1/3", 0.3187]], "relaxed_in": "r²SCAN+rVV10", "starting_structure": "a calculated one from the Alexandria database"}, "values": {"mean_charges_e": {"In": 0.38, "Zr": 2.04, "S": -1.21}, "mean_basin_volumes_Å3": {"In": 30.7, "Zr": 12.5, "S": 26.0}}, "ground_state": {"method": "r²SCAN+rVV10", "program": "our DFT code", "energy_above_hull_meV_per_atom": 49, "magnetic_order": "none"}, "notes_on_the_results": {"notes": ["The remaining notes are on the crystal's structure and ground state.", "Another structure of this formula, one from Alexandria in space group P-3m1, lies 11 meV per atom below the crystal."]}, "run_times": {"this_property": ["Our DFT code, r²SCAN+rVV10 single point with Bader charges (4 atoms, 2,888 k-points): 37 s on 4 vCPUs (Intel Xeon)."]}}